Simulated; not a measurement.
{"formula": "LaYGaAl", "space_group": "F-43m", "property": "orbital make-up of the electronic states", "method": {"name": "r²SCAN, with Löwdin's projections of the states", "program": "our DFT code", "known_error": "In our tests on 61 crystals, our DFT code and VASP agreed within 0.05 eV on a centre and 1 point on a share nine times in ten, but another choice of orbitals often changes a share by 10 to 60% of itself, and typically moves a centre by 0.1 eV, or by 0.3 for an early metal's d and 0.7 for a metal's p."}, "notes": ["Our DFT code projects the states on free atoms' orbitals, made orthogonal by Löwdin's method, and our own script averages over energy, so counts and shares are approximate.", "A shell's centre is the mean energy of the middle 80% of its filled states, over all its element's atoms, and its marks are the means around their 10% and 90% points. Its count includes its share of the bonds, so a formally empty shell has one too.", "Energies are from the Fermi level, and states are counted down to −12 eV, or −17 for La 5d, Y 4d, Ga 4s, Ga 4p and Al 3p. A shell may have gaps between its marks, so its centre is a mean and needn't be a level. Weight in a distant band can pull a mark far out, and the centre too.", "Densities of states are of both spins, and are converged to about 5%, except beside narrow peaks and in dips. Those at the Fermi level are averaged over about 0.1 eV, so beside a steep edge they take in its tail.", "The rest of the states lies in shells that aren't named, such as most elements' outer s, or in no orbital, as between the atoms. Most metals' empty p shells aren't projected on, so their neighbours' counts and shares take in part of that weight.", "The d shells of La and Y are wide enough to take in part of the neighbours' states, so their weight in the filled states and at the Fermi level can be too high.", "The f shell of La is empty in the free atom, so its count is mixed in from other states, and its weight in the filled states and at the Fermi level depends much on the projection."], "structure": {"cell": {"a": 7.385}, "sites": [["La", "4a", 0, 0, 0], ["Y", "4b", 0.5, 0.5, 0.5], ["Ga", "4c", 0.25, 0.25, 0.25], ["Al", "4d", 0.75, 0.75, 0.75]], "relaxed_in": "r²SCAN", "starting_structure": "a calculated one from the Alexandria database"}, "values": {"filled_shells": {"La 5d": {"electrons_per_atom": 2.5, "centre_eV": -2.16, "lower_mark_eV": -5.5, "upper_mark_eV": -0.4}, "La 4f": {"electrons_per_atom": 0.2, "centre_eV": -1.08, "lower_mark_eV": -3.1, "upper_mark_eV": -0.2}, "Y 4d": {"electrons_per_atom": 1.9, "centre_eV": -1.88, "lower_mark_eV": -5.4, "upper_mark_eV": -0.3}, "Ga 4s": {"electrons_per_atom": 1.2, "centre_eV": -6.14, "lower_mark_eV": -7.0, "upper_mark_eV": -3.6}, "Ga 4p": {"electrons_per_atom": 2.0, "centre_eV": -1.83, "lower_mark_eV": -4.1, "upper_mark_eV": -0.6}, "Al 3p": {"electrons_per_atom": 2.0, "centre_eV": -1.71, "lower_mark_eV": -4.1, "upper_mark_eV": -0.5}}, "states_at_the_fermi_level_per_eV_per_atom": 0.37, "mean_states_per_eV_per_atom_in_ranges_from_the_fermi_level": {"−1.5 to 0 eV": 0.65, "−0.3 to 0 eV": 0.42, "0 to 0.3 eV": 0.36, "0 to 1.5 eV": 0.97}, "shares_at_the_fermi_level_percent": {"Y 4d": 28, "La 5d": 25, "Al 3p": 16, "Ga 4p": 12, "La 4f": 6, "Ga 4s": 4, "the rest": 9}, "states_at_the_fermi_level_per_eV_per_atom_of_its_element": {"La 5d": 0.37, "La 4f": 0.088, "Y 4d": 0.42, "Ga 4s": 0.057, "Ga 4p": 0.18, "Al 3p": 0.24}}, "ground_state": {"method": "r²SCAN", "program": "our DFT code", "energy_above_hull_meV_per_atom": 109, "magnetic_order": "none"}, "notes_on_the_results": {"notes": ["Within 1.5 eV of the Fermi level the density of states, per eV and atom and averaged over about 0.1 eV, is highest (2.18) at +1.00 eV. It stays above half of that from +0.73 to +1.28 eV. Within 1.5 eV of the Fermi level it is lowest (0.31) at +0.35 eV."]}, "run_times": {"this_property": ["Our DFT code, r²SCAN single point with density of states (4 atoms, 8×8×8 k-mesh, 16×16×16 k-mesh for the density of states): 19 s on 4 vCPUs (Intel Xeon)."]}}